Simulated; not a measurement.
{"formula": "Fe11O12", "space_group": "P-1", "property": "relaxed structure and formation energy", "method": {"name": "r²SCAN+U (U = 2.5 eV on Fe)", "program": "dft", "known_error": "On oxides and halides with a U in our tests, it missed measured formation enthalpies by 0.03 eV per atom and volumes by 1% on average. Its competing phases and elements may have used any of our builds. Put on one zero, their energies agreed within 0.13 meV per atom in nine of ten, but about one magnetic run in fifty ended in another state."}, "notes": ["A learned potential took the relaxation's first steps, and DFT finished it. No distortion of lower symmetry was looked for, except any that an order of spins or orbitals brings, so the crystal may be unstable against one.", "The hull is built from a list of measured and predicted phases of these elements, in the same method. Most of those were relaxed by a learned potential and then loosely by DFT, which in a few left the potential's cell as it was.", "The energies of the metals with a U, and of O₂, F₂ and Cl₂, each have a shift that is fitted to measured formation enthalpies.", "A label such as Fe1 counts that element's sites, in the structure's order.", "The formation energy is relative to Fe's fitted energy and O₂'s fitted energy.", "In our tests on oxides, the gap in r²SCAN with a U missed measured ones by 0.5 eV on average, and was about as often too wide as too narrow.", "r²SCAN+U can choose the wrong magnetic order, or give one to a crystal that really has none."], "caution": "Some of these results are doubtful; see the notes after them.", "structure": {"cell": {"a": 6.153, "b": 6.776, "c": 6.714, "alpha": 72.2, "beta": 63.88, "gamma": 76.33}, "sites": [["Fe", "1a", 0, 0, 0], ["Fe", "2i", 0.0908, 0.3165, 0.1711], ["Fe", "2i", 0.1719, 0.6724, 0.3316], ["Fe", "2i", 0.2678, 0.9974, 0.4784], ["Fe", "2i", 0.3375, 0.3247, 0.6823], ["Fe", "2i", 0.4074, 0.6807, 0.8423], ["O", "2i", 0.0568, 0.6566, 0.0777], ["O", "2i", 0.0848, 0.9947, 0.2646], ["O", "2i", 0.2276, 0.3453, 0.4137], ["O", "2i", 0.2946, 0.6639, 0.5949], ["O", "2i", 0.3824, 0.9866, 0.7466], ["O", "2i", 0.4549, 0.358, 0.9158]], "relaxed_in": "r²SCAN+U (U = 2.5 eV on Fe)", "before_relaxation": {"source": "a calculated one from the Materials Project", "space_group": "P-1", "cell": {"a": 6.242, "b": 6.84, "c": 6.9, "alpha": 71.82, "beta": 63.6, "gamma": 76.28}, "sites": [["Fe", "1a", 0, 0, 0], ["Fe", "2i", 0.0912, 0.3244, 0.1637], ["Fe", "2i", 0.173, 0.6748, 0.3283], ["Fe", "2i", 0.259, 0.9995, 0.4802], ["Fe", "2i", 0.3364, 0.3237, 0.6774], ["Fe", "2i", 0.4173, 0.6794, 0.8374], ["O", "2i", 0.0585, 0.6643, 0.074], ["O", "2i", 0.099, 0.9963, 0.2659], ["O", "2i", 0.2263, 0.3418, 0.4048], ["O", "2i", 0.2957, 0.6581, 0.5976], ["O", "2i", 0.3679, 0.9931, 0.7372], ["O", "2i", 0.4559, 0.3612, 0.9189]]}}, "values": {"formation_energy_eV_per_atom": -1.467, "energy_above_hull_meV_per_atom": 40, "band_gap_eV": 1.35, "density_g_per_cm3": 5.63, "volume_Å3_per_atom": 10.33, "magnetic_order": "antiferromagnetic", "kind_of_order_is_decided_in_this_method": true, "net_moment_μB_per_formula_unit": 0.0, "dimensions_of_bonding": 3, "is_polar": false, "nearest_neighbours_Å": {"Fe–O": 1.96}, "neighbours": {"Fe1, Fe3 and Fe5": "6 O at 2.05 to 2.30 Å [FeO₆ octahedron, uneven bonds, angles 84 to 101°]", "Fe2": "6 O at 2.08 to 2.21 Å and 5 Fe at 2.87 to 3.05 Å [FeO₆ octahedron, angles 81 to 104°]", "Fe4": "6 O at 2.02 to 2.24 Å and 6 Fe at 2.87 to 3.01 Å [FeO₆ octahedron, uneven bonds, angles 84 to 102°]", "Fe6": "6 O at 1.96 to 2.15 Å [FeO₆ octahedron, angles 84 to 98°]", "O1, O3 and O4": "6 Fe at 2.05 to 2.30 Å", "O2, O5 and O6": "5 Fe at 1.96 to 2.22 Å"}, "lowest_mixture_of_other_formulas": [{"formula": "Fe3O4", "space_group": "Imma", "share_of_atoms": 0.913, "formation_energy_eV_per_atom": -1.65, "structure_is_from": "the Materials Project"}, {"formula": "Fe", "share_of_atoms": 0.087}], "energy_above_that_mixture_meV_per_atom": 40}, "notes_on_the_results": {"notes": ["Through its 6 O, each Fe shares edges with 10 to 11 Fe, and corners with 4 to 6 Fe (Fe–O–Fe 165 to 177°).", "No other structure of this formula was found to lie lower.", "The lowest calculated mixture of competing phases rests on the fitted energy of Fe, with which that metal's compounds are usually off by 0.1 eV for each of its atoms, and seldom by over 0.3. Alloys and other metal-rich compounds of Fe are left out in r²SCAN+U, and one of them might lower the mixture.", "Occupations of the d shells' natural orbitals, out of 1 for each spin, with U = 2.5 eV on Fe: Fe1, majority 1.00 × 3, 0.99 × 2 and minority 0.93, 0.16, 0.09, 0.05, 0.04; Fe2, majority 1.00 × 2, 0.99 × 3 and minority 0.98, 0.13, 0.09, 0.05, 0.04; Fe3, majority 1.00 × 2, 0.99 × 3 and minority 0.96, 0.15, 0.09, 0.04 × 2; Fe4, majority 1.00 × 2, 0.99 × 3 and minority 0.96, 0.15, 0.09, 0.05 × 2. Other sites are left out.", "The electrons with a U may settle in several states, and this is the lowest that a search found in this cell.", "Whether the band gap is direct is left open, since the calculated cell, of 46 atoms, is nearly 24 copies of a smaller one, whose bands it folds together."]}, "run_times": {"relaxation_and_ground_state": ["The learned potential PET-OMat, first guess at the structure, which DFT may not use (23 atoms): 9 s on 4 vCPUs (AMD EPYC).", "r²SCAN+U single point, 75 runs: from 10 s (46 atoms, 18 k-points, spin-polarised, light settings) to 1.9 min (23 atoms, 100 k-points, spin-polarised, light settings) on 16 vCPUs, summing to 63 min.", "r²SCAN+U search for the lowest filling of the orbitals (23 atoms, 12 k-points, spin-polarised, light settings): 7.2 min on 4 vCPUs (AMD EPYC).", "r²SCAN+U search for the lowest filling of the orbitals (46 atoms, 9 k-points, spin-polarised, light settings): 4.0 min on 16 vCPUs (AMD EPYC).", "r²SCAN+U relaxation, 3 runs (spin-polarised): from 45 s (23 atoms, 100 k-points, 2 steps) to 2.3 min (46 atoms, 24 k-points, 8 steps) on 16 vCPUs, summing to 4.3 min.", "r²SCAN+U single point, 2 runs (23 atoms, 100 k-points, spin-polarised, light settings): 6.0 to 6.4 min each on 16 vCPUs (AMD EPYC).", "r²SCAN+U single point (46 atoms, 48 k-points, spin-polarised, light settings): 5.3 min on 32 vCPUs (AMD EPYC).", "r²SCAN+U single point, with its SCF unconverged (46 atoms, 48 k-points, spin-polarised, light settings): 7.6 min on 16 vCPUs (AMD EPYC).", "r²SCAN+U single point with band energies, 2 runs (46 atoms, 100 k-points, spin-polarised): 1.7 min (bands at 44 k-points) and 2.5 min (bands at 111 k-points) on 16 vCPUs (AMD EPYC).", "Together these used 29 vCPU-hours."]}}